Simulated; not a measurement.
{"formula": "Ti3TaMn2", "space_group": "P4/mmm", "property": "plasma frequency and Fermi velocity", "method": {"name": "r²SCAN", "program": "The DFT code and BoltzTraP2 26.3.1", "known_error": "In our tests on 28 metals, its plasma frequencies missed the measured ones by 13% in the median and were mostly too high, most of all in the magnets Fe and FeSn, at 1.7 and 2.6 times the measured."}, "notes": ["BoltzTraP2 interpolated the bands from 225 irreducible k-points. The sums over the Fermi surface are at 300 K, without spin–orbit coupling. The plasma frequency is Drude's, unscreened. All electrons are taken to have one mean free path λ, which isn't calculated. Correlations that make electrons heavier are left out.", "These are the figures of the magnetic order that is given, and can change much with that order.", "The remaining notes are on the crystal's structure and ground state.", "r²SCAN can give a metal moments that are too large, or that the real one lacks, and can choose the wrong order."], "caution": "The crystal's structure or ground state is in some doubt; see the notes after the results.", "structure": {"cell": {"a": 2.999, "c": 9.843}, "sites": [["Ti", "1a", 0, 0, 0], ["Ti", "2g", 0, 0, 0.2982], ["Ta", "1d", 0.5, 0.5, 0.5], ["Mn", "2h", 0.5, 0.5, 0.154]], "relaxed_in": "r²SCAN", "starting_structure": "a calculated one from the Alexandria database"}, "values": {"plasma_frequency_eV": 4.79, "rms_fermi_velocity_1e5_m_per_s": 3.79, "resistivity_times_mean_free_path_1e-16_ohm_m2": 8.73, "lowest_plasma_frequency_eV": 2.95, "highest_plasma_frequency_eV": 5.48, "resistivity_times_mean_free_path_along_best_axis_1e-16_ohm_m2": 6.7, "resistivity_times_mean_free_path_along_worst_axis_1e-16_ohm_m2": 22.2, "spin_polarisation_of_current_percent": -14}, "ground_state": {"method": "r²SCAN", "program": "dft", "energy_above_hull_meV_per_atom": 50, "magnetic_order": "ferrimagnetic", "kind_of_order_is_decided_in_this_method": false}, "notes_on_the_results": {"notes": ["The plasma frequency is 5.48 eV in the ab plane and 2.95 along c, with a root mean square of 4.79.", "The resistivity times λ is 6.70 × 10⁻¹⁶ Ω m² in the ab plane and 22.2 along c, with a harmonic mean of 8.73.", "The mean plasma frequency is 3.14 eV for the majority spin and 3.62 eV for the minority spin, which add in squares. In these sums the two spins have 0.25 and 0.65 states per eV and atom, with root-mean-square velocities of 4.74 and 3.36 × 10⁵ m/s. With one relaxation time, the current's spin polarisation is 14%, in favour of the minority spin.", "The remaining notes are on the crystal's structure and ground state.", "The magnetic order is undecided, since the lowest states are too close to rank with confidence."]}, "run_times": {"this_property": ["r²SCAN single point with band energies, 3 runs (6 atoms, 1,152 k-points, spin-polarised): from 11 s (bands at 98 k-points) to 17 s (bands at 320 k-points) on 16 vCPUs (AMD EPYC), summing to 42 s.", "BoltzTraP2, band interpolation and Boltzmann transport, 2 runs (6 atoms, 14 bands): 6 s (98 irreducible k-points) and 7 s (225 irreducible k-points) on 4 vCPUs (AMD EPYC).", "Together these used 12 vCPU-minutes."]}}